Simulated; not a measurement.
{"formula": "CaGdAlO4", "space_group": "I4mm", "property": "magnetocrystalline anisotropy and orbital moments", "method": {"name": "r²SCAN with spin–orbit coupling, in the projected form, by second variation, and then self-consistently", "program": "dft", "known_error": "On insulators of Gd and Eu in our tests, the results that passed our checks missed the measured anisotropy by up to 0.4 meV for each such atom. r²SCAN has no unique form for spins that can tilt. On 60 random magnets with small cells, in the DFT code but with older PAW data and coarser k-meshes, the spin–orbit part in its multicollinear form, which we trust less, differed from the projected form's by a median of 21%, and had the other sign for 6."}, "notes": ["In the calculated order, spins are opposed in all of the Gd–Gd pairs at 3.65 Å and in none at 5.17 Å. The real crystal's pattern can be another.", "A half-filled f shell has next to no orbital moment, so its own anisotropy is small. In our tests on gadolinium and on compounds of it and of europium, the results that passed our checks missed the measured anisotropy by up to 0.4 meV for each such atom in insulators, in r²SCAN, and by up to 1.8 in metals, in PBEsol.", "The anisotropy is for 0 K, and includes the dipolar energy. We haven't tested the orbital moments against measurements.", "The remaining notes are on the crystal's structure and ground state.", "The gap in r²SCAN is typically 20 to 30% too narrow, by our tests.", "r²SCAN can choose the wrong magnetic order, or give one to a crystal that really has none."], "values": {"anisotropy_constant_MJ_per_m3": 0.19, "anisotropy_energy_meV_per_magnetic_atom": 0.095, "easy_axis": "c", "hard_axis": "[1 −1 0]", "direction_is_clear_of_the_known_error": false, "orbital_moments_μB": {"spins along c": {"Gd": 0.014}, "spins along [110]": {"Gd": 0.015}}}, "structure": {"cell": {"a": 3.654, "c": 11.917}, "sites": [["Ca", "2a", 0, 0, 0], ["Gd", "2a", 0, 0, 0.2848], ["Al", "2a", 0, 0, 0.6364], ["O", "2a", 0, 0, 0.4748], ["O", "2a", 0, 0, 0.8104], ["O", "4b", 0, 0.5, 0.1471]], "relaxed_in": "r²SCAN", "starting_structure": "a calculated one from the Materials Project"}, "ground_state": {"method": "r²SCAN", "program": "dft", "energy_above_hull_meV_per_atom": 5, "magnetic_order": "antiferromagnetic"}, "notes_on_the_results": {"notes": ["Spin–orbit coupling is added to the collinear state by second variation, and then self-consistently. In r²SCAN the spin moments within atomic spheres are Gd ±6.85 μB. Without spin–orbit coupling, and on a rough k-mesh, the gap is about 3.9 eV. With the coupling, the narrowest in the self-consistent runs is 3.82 eV.", "The easiest direction comes out as c. Spins along [110] cost 0.095 meV per magnetic atom more, and along [1 −1 0], the hardest, 0.100. The barrier between the first two is K = 0.191 MJ/m³, to within about 0.001 from the k-points and their smearing. K is less than semilocal functionals can miss by for half-filled f shells, so which direction is easier isn't settled. The order has less symmetry than the crystal, and this is for the domain whose spins are reversed by the shortest step along [1 −1 1] and kept by that along [111].", "In meV per magnetic atom, the energy along [110] less that along c is made of −0.016 from spin–orbit coupling in second variation, +0.003 from making it self-consistent and +0.108 from the dipolar fields between the atoms (without a sample's shape). Half the change in each element's spin–orbit energy is Ca +0.000, Gd +0.019, Al +0.000, O −0.007. That splits what two elements cause together equally between them, and would add up to the first part if second order were exact. Here the shares add up to +0.012, which is far from it, so they are at best a rough guide to which element causes the anisotropy.", "Orbital moments are means over a site's atoms, projected on orthogonalised (Löwdin) atomic orbitals, in second variation, and positive where parallel to the atom's spin.", "The dipolar part is summed over the spin density of the run without spin–orbit coupling. It leaves out each atom's field on itself, taking an atom to be all the points that lie nearest to it. With touching spheres as the atoms, it would be +0.106 meV per magnetic atom, in place of +0.108.", "In its projected form, r²SCAN sees the spin density only along the direction that is being tested, so a tilt of the spins away from that direction has no exchange field.", "The finest k-mesh has 600 points, with a smearing of 0.05 eV. The directions are compared by their free energies at that smearing. The PAW data and the cutoff, of 594 eV, are the defaults of the DFT code."]}, "run_times": {"this_property": ["r²SCAN single point (14 atoms, 75 k-points, spin-polarised): 9 s on 8 vCPUs (Intel Xeon).", "NumPy and SciPy, dipolar sum over the spin density: 4 s on 8 vCPUs (Intel Xeon).", "r²SCAN single point with force-theorem magnetic anisotropy, continued from the converged state (14 atoms, 75 k-points, 600-point k-mesh for the non-self-consistent bands, spin-polarised): 99 s on 8 vCPUs (Intel Xeon).", "r²SCAN+SOC single point, 3 runs (14 atoms, 600 k-points, non-collinear): 2.0 to 2.4 min each on 8 vCPUs (Intel Xeon), summing to 6.8 min.", "Together these used 69 vCPU-minutes."]}}